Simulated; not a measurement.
{"formula": "Rb2KRuF6", "space_group": "C2/m", "property": "band gap", "method": {"name": "HSE06, without phonons or spin–orbit coupling", "program": "dft", "known_error": "In our one test on a magnet of a 4d or 5d metal HSE06's gap was about 2 eV wider than the measured one, and in 44 magnetic insulators of 3d metals it missed by 0.7 eV on average."}, "notes": ["Excitations within a partly filled d shell can absorb light far below this gap.", "An atomic sphere holds only a third to three quarters of a 4d or 5d ion's spin.", "Coordinates of k are in the reciprocal axes of the conventional cell.", "The remaining notes are on the crystal's structure and ground state.", "r²SCAN can choose the wrong magnetic order, or give one to a crystal that really has none."], "caution": "The crystal's structure or ground state is in some doubt; see the notes after the results.", "values": {"band_gap_eV": 2.67, "gap_type": "direct", "valence_top_at": "zone-boundary point k = (1, 0, 0)", "conduction_bottom_at": "zone-boundary point k = (1, 0, 0)", "least_direct_gap_eV": 2.67, "sizes_of_the_largest_moments_within_atomic_spheres_μB": {"Ru": 0.65}}, "structure": {"cell": {"a": 10.9, "b": 6.17, "c": 6.421, "beta": 124.5}, "sites": [["Rb", "4i", 0.2452, 0, 0.7443], ["K", "2a", 0, 0, 0], ["Ru", "2d", 0, 0.5, 0.5], ["F", "4i", 0.2779, 0, 0.2156], ["F", "8j", 0.0343, 0.274, 0.319]], "relaxed_in": "r²SCAN", "starting_structure": "a calculated one from the Materials Project"}, "ground_state": {"method": "r²SCAN", "program": "dft", "energy_above_hull_meV_per_atom": 1, "band_gap_eV": 0.81, "magnetic_order": "ferromagnetic", "kind_of_order_is_decided_in_this_method": false}, "notes_on_the_results": {"notes": ["Both edges belong to the minority spin.", "The valence bands are as high at the zone-boundary point k = (0.5, 0.5, −0.5), to within 0.01 eV.", "The remaining notes are on the crystal's structure and ground state.", "The crystal's relaxation began in space group Fm-3m with 10 atoms in the primitive cell, and didn't keep that symmetry.", "The magnetic order is undecided, since the lowest states are too close to rank with confidence.", "The ground state leaves out spin–orbit coupling, which is strong on Ru, and can change or remove the moments, and with them the order and any gap."]}, "run_times": {"this_property": ["HSE06 single point with band energies (10 atoms, 48 k-points, bands at 5 k-points, spin-polarised): 57 s on 16 vCPUs (Intel Xeon)."]}}